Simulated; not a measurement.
{"formula": "HfP2S6", "space_group": "Fdd2", "property": "Seebeck coefficient against doping and temperature", "of": {"carriers": "holes"}, "method": {"name": "Boltzmann equation at a constant relaxation time, on r²SCAN's bands with spin–orbit coupling and without rVV10", "program": "The DFT code and BoltzTraP2 26.3.1", "known_error": "In our only tests with gaps over 1 eV in r²SCAN, on three oxides and TiCoSb, whose gaps reach 2.2 eV, it fell short of all 14 measured coefficients, typically by a third. Our checks add no k-points between the lines that a note describes, so a value can occasionally be off by several times what they show, above all where many bands cross near an edge, as in a supercell."}, "notes": ["Each mass is that of one parabolic band with as many holes and the same conductivity or Seebeck coefficient.", "The values without an axis are for grains of all orientations side by side.", "While one sign of carrier conducts, the coefficient depends on how the relaxation time changes with energy, and not on its length. The second set of values has scattering in proportion to the density of states, which in doped crystals missed measurements by more, nearly always falling short, and sometimes had the wrong sign.", "The highest power factor is sought among the dopings of 10¹⁷ to 10²¹ per cm³ that give the coefficient the carriers' own sign, and leave the Fermi level within 0.5 eV of the gap.", "Doping only moves the Fermi level in the static crystal's bands, which is crude at 10²¹ per cm³. Phonon drag and polarons are left out, and whether the crystal can be so doped or so heated isn't calculated.", "The remaining notes are on the crystal's structure and ground state.", "The gap in r²SCAN+rVV10 is typically 20 to 30% too narrow, by our tests."], "values": {"net_doping_per_cm3": [1e+18, 1e+19, 1e+20, 1e+21], "seebeck_coefficient_microvolt_per_K": {"300 K": [675, 476, 279, 89], "600 K": [728, 529, 330, 131], "900 K": [758, 559, 361, 162]}, "seebeck_coefficient_with_scattering_by_density_of_states_microvolt_per_K": {"300 K": [643, 445, 252, 78], "600 K": [712, 514, 316, 122], "900 K": [744, 546, 347, 148]}, "seebeck_coefficient_by_axis_microvolt_per_K": {"a": {"300 K": [678, 480, 283, 86], "600 K": [725, 526, 328, 126], "900 K": [757, 558, 360, 162]}, "b": {"300 K": [677, 479, 282, 92], "600 K": [734, 536, 338, 140], "900 K": [768, 569, 371, 173]}, "c": {"300 K": [671, 473, 276, 90], "600 K": [726, 528, 329, 129], "900 K": [753, 554, 356, 155]}}, "conductivity_over_relaxation_time_1e18_per_ohm_m_s": {"300 K": [0.013, 0.13, 1.2, 10], "600 K": [0.0096, 0.096, 0.95, 8.1], "900 K": [0.0075, 0.075, 0.74, 6.5]}, "conductivity_over_relaxation_time_by_axis_1e18_per_ohm_m_s": {"a": {"300 K": [0.012, 0.12, 1.2, 9.9], "600 K": [0.0089, 0.089, 0.88, 7.5], "900 K": [0.0069, 0.069, 0.68, 5.9]}, "b": {"300 K": [0.0085, 0.085, 0.83, 7.1], "600 K": [0.0067, 0.067, 0.66, 5.8], "900 K": [0.0054, 0.054, 0.53, 4.8]}, "c": {"300 K": [0.018, 0.18, 1.7, 14], "600 K": [0.013, 0.13, 1.3, 11], "900 K": [0.01, 0.1, 1.0, 8.7]}}, "fermi_level_below_the_valence_band_top_eV": {"300 K": [-0.14, -0.08, -0.02, 0.07], "600 K": [-0.34, -0.22, -0.1, 0.04], "900 K": [-0.55, -0.37, -0.19, 0.01]}, "conductivity_mass_in_electron_masses": {"300 K": [2.2, 2.2, 2.3, 2.7], "600 K": [2.9, 2.9, 3.0, 3.5], "900 K": [3.8, 3.8, 3.8, 4.4]}, "seebeck_mass_in_electron_masses": {"300 K": [4.1, 4.1, 4.0, 3.1], "600 K": [3.1, 3.1, 3.0, 2.5], "900 K": [2.6, 2.6, 2.5, 2.3]}, "highest_power_factor_over_relaxation_time_1e10_W_per_m_K2_s": {"300 K": 13, "600 K": 16, "900 K": 18}, "doping_at_that_power_factor_per_cm3": {"300 K": 3e+20, "600 K": 5e+20, "900 K": 7e+20}, "seebeck_coefficient_at_that_power_factor_microvolt_per_K": {"300 K": 176, "600 K": 191, "900 K": 195}, "gap_of_these_bands_eV": 2.59}, "structure": {"cell": {"a": 7.678, "b": 11.352, "c": 21.563}, "sites": [["Hf", "8a", 0, 0, 0], ["P", "16b", 0.1121, 0.0615, 0.1615], ["S", "16b", 0.0137, 0.2226, 0.9858], ["S", "16b", 0.0091, 0.2254, 0.1694], ["S", "16b", 0.012, 0.2726, 0.331]], "relaxed_in": "r²SCAN+rVV10", "starting_structure": "a calculated one from the Materials Project"}, "ground_state": {"method": "r²SCAN+rVV10", "program": "dft", "energy_above_hull_meV_per_atom": 0, "magnetic_order": "none"}, "notes_on_the_results": {"notes": ["The bands have a gap of 2.59 eV, against a gap of 2.60 eV without spin–orbit coupling.", "Within 0.3 eV of their top, the valence bands have maxima at a point near k = (0.45, 0.28, 0.02) (4 valleys), at the zone-boundary point k = (0, 1, 0) (one valley, 0.14 eV lower) and at Γ (one valley, 0.24 eV lower). Here k is in the reciprocal axes of the conventional cell. Valleys with a barrier of under 15 meV between them count as one. Where two bands cross, the interpolation can make the crossing look like a valley.", "The sums count the calculated bands' states within 1.2 eV of the band edges, with BoltzTraP2's limit on the Fermi function's argument (fd._FD_XMAX) set to 60. For the second set, our script finds the mean squared velocity at each energy in bins of 0.005 meV, on up to eight randomly shifted k-meshes.", "BoltzTraP2 interpolated the bands from 500 k-points that symmetry leaves distinct, and misses further points near the edges by about 1 meV. The crystal's lattice planes lie up to 10.8 Å apart, so each k-point near a band edge was put on a line of 16 across the zone, at right angles to those planes. As a check, the sums were repeated with lines of half as many, and with a Fourier series that is smoother from one line to the next, each time with other random shifts. That changes the given tables of Seebeck coefficients and conductivities by 1% or less, with a coefficient's size taken as at least 86 μV/K and at most 500."]}, "run_times": {"this_property": ["r²SCAN single point, 2 runs (18 atoms): 12 s (24 k-points) and 31 s (96 k-points) on 4 vCPUs (AMD EPYC).", "r²SCAN single point with band energies, 2 runs (18 atoms, 24 k-points): 13 s (bands at 31 k-points) and 16 s (bands at 54 k-points) on 16 vCPUs (AMD EPYC).", "r²SCAN single point with band energies (18 atoms, 24 k-points, bands at 10 k-points): 20 s on 4 vCPUs (AMD EPYC).", "r²SCAN+SOC single point with band energies, 4 runs (18 atoms, 24 k-points): from 54 s (bands at 26 k-points) to 6.8 min (bands at 199 k-points) on 16 vCPUs, summing to 14 min.", "BoltzTraP2, band interpolation and Boltzmann transport, 3 runs (18 atoms, 34 bands): from 21 s (278 irreducible k-points) to 33 s (500 irreducible k-points) on 4 vCPUs (AMD EPYC), summing to 83 s.", "BoltzTraP2, band interpolation and search for valleys (18 atoms, 34 bands, 109 irreducible k-points): 4 s on 4 vCPUs (AMD EPYC).", "Together these used 4.0 vCPU-hours."]}}